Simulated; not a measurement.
{"series": "Permittivity and gap: perovskite SrSnO₃, as a (hkl) film at +2% biaxial strain", "what_changes": "the film's plane", "about": "These values are gathered from the members' own records, and the series may have further members that aren't given here. A pair of members is compared in the methods that have both. The methods disagree on it if two put it in opposite orders, each by more than any stated margin, and it's otherwise too close to tell if one is within that margin. Signs are counted likewise. A percentage is null where the mean size is within the margin. Agreement between methods doesn't show that they're right.", "quantities": [{"quantity": "1000 over the static permittivity normal to the film", "methods_and_checks": ["DFT in VASP at 0 K, in small ordered cells, from structures that the learned potential PET-MAD proposed. Each functional has its own relaxations. A ferroelectric cell's permittivity is that of one frozen domain. So a dopant or strain that makes it more polar can lower it here, and yet raise it at room temperature, by bringing the Curie point nearer. No such permittivity has a check against measurements. Of the checks against measurements that bear on such cells, r²SCAN+rVV10 passed 2 and missed 1, as the members' records say."], "members": [{"member": "(001)", "r²SCAN+rVV10": 64.4, "PBEsol": 58.3, "LDA": 62.5}, {"member": "(110)", "r²SCAN+rVV10": 64.7, "PBEsol": 60.6, "LDA": 64.2}, {"member": "(111)", "r²SCAN+rVV10": 64.9, "PBEsol": 60.1, "LDA": 64.4}], "agreement": {"margin": 0.6, "all methods": {"on_each_member's_sign": {"agree": 3, "disagree": 0}, "on_each_pair's_order": {"agree": 0, "disagree": 0, "too_close_to_tell": 3}}, "PBEsol against r²SCAN+rVV10": {"on_each_member's_sign": {"agree": 3, "disagree": 0}, "on_each_pair's_order": {"agree": 0, "disagree": 0, "too_close_to_tell": 3}, "mean_difference": -5.0, "mean_absolute_difference_as_percent_of_the_mean_size": 7.7, "mean_absolute_difference_in_changes_between_members_as_percent_of_their_mean_size": null}, "LDA against r²SCAN+rVV10": {"on_each_member's_sign": {"agree": 3, "disagree": 0}, "on_each_pair's_order": {"agree": 0, "disagree": 0, "too_close_to_tell": 3}, "mean_difference": -0.967, "mean_absolute_difference_as_percent_of_the_mean_size": 1.5, "mean_absolute_difference_in_changes_between_members_as_percent_of_their_mean_size": null}}}, {"quantity": "1000 over the mean static permittivity", "methods_and_checks": ["DFT in VASP at 0 K, in small ordered cells, from structures that the learned potential PET-MAD proposed. Each functional has its own relaxations. A ferroelectric cell's permittivity is that of one frozen domain. So a dopant or strain that makes it more polar can lower it here, and yet raise it at room temperature, by bringing the Curie point nearer. No such permittivity has a check against measurements. Of the checks against measurements that bear on such cells, r²SCAN+rVV10 passed 2 and missed 1, as the members' records say."], "members": [{"member": "(001)", "r²SCAN+rVV10": 57.3, "PBEsol": 54.1, "LDA": 58.3}, {"member": "(110)", "r²SCAN+rVV10": 58.5, "PBEsol": 54.8, "LDA": 58.8}, {"member": "(111)", "r²SCAN+rVV10": 58.5, "PBEsol": 55.0, "LDA": 59.1}], "agreement": {"margin": 0.6, "all methods": {"on_each_member's_sign": {"agree": 3, "disagree": 0}, "on_each_pair's_order": {"agree": 1, "disagree": 0, "too_close_to_tell": 2}}, "PBEsol against r²SCAN+rVV10": {"on_each_member's_sign": {"agree": 3, "disagree": 0}, "on_each_pair's_order": {"agree": 2, "disagree": 0, "too_close_to_tell": 1}, "mean_difference": -3.47, "mean_absolute_difference_as_percent_of_the_mean_size": 6.0, "mean_absolute_difference_in_changes_between_members_as_percent_of_their_mean_size": 41.7}, "LDA against r²SCAN+rVV10": {"on_each_member's_sign": {"agree": 3, "disagree": 0}, "on_each_pair's_order": {"agree": 1, "disagree": 0, "too_close_to_tell": 2}, "mean_difference": 0.633, "mean_absolute_difference_as_percent_of_the_mean_size": 1.1, "mean_absolute_difference_in_changes_between_members_as_percent_of_their_mean_size": 58.3}}}, {"quantity": "the permittivity between fields of ±1 MV/cm normal to the film", "methods_and_checks": ["DFT in VASP at 0 K, in small ordered cells, from structures that the learned potential PET-MAD proposed. Each functional has its own relaxations. For such cells it has no check against measurements."], "members": [{"member": "(001)", "r²SCAN+rVV10": 15.7, "PBEsol": 17.0, "LDA": 15.9}, {"member": "(110)", "r²SCAN+rVV10": 15.6, "PBEsol": 16.4, "LDA": 15.5}, {"member": "(111)", "r²SCAN+rVV10": 15.5, "PBEsol": 16.6, "LDA": 15.5}], "agreement": {"margin": 0.5, "all methods": {"on_each_member's_sign": {"agree": 3, "disagree": 0}, "on_each_pair's_order": {"agree": 0, "disagree": 0, "too_close_to_tell": 3}}, "PBEsol against r²SCAN+rVV10": {"on_each_member's_sign": {"agree": 3, "disagree": 0}, "on_each_pair's_order": {"agree": 0, "disagree": 0, "too_close_to_tell": 3}, "mean_difference": 1.07, "mean_absolute_difference_as_percent_of_the_mean_size": 6.8, "mean_absolute_difference_in_changes_between_members_as_percent_of_their_mean_size": null}, "LDA against r²SCAN+rVV10": {"on_each_member's_sign": {"agree": 3, "disagree": 0}, "on_each_pair's_order": {"agree": 0, "disagree": 0, "too_close_to_tell": 3}, "mean_difference": 0.0333, "mean_absolute_difference_as_percent_of_the_mean_size": 0.6, "mean_absolute_difference_in_changes_between_members_as_percent_of_their_mean_size": null}}}, {"quantity": "the gap, in eV", "methods_and_checks": ["DFT in VASP at 0 K, in small ordered cells, from structures that the learned potential PET-MAD proposed. Each functional has its own relaxations, but for the hybrids and any G₀W₀, which are on the r²SCAN+rVV10 structures. Of the checks against measurements that bear on such cells, HSE06 passed 1 and missed none, as the members' records say."], "members": [{"member": "(001)", "r²SCAN+rVV10": 2.41, "PBEsol": 1.8, "LDA": 2.04, "HSE06": 3.35, "dielectric-dependent hybrid": 3.8}, {"member": "(110)", "r²SCAN+rVV10": 2.42, "PBEsol": 1.81, "LDA": 2.06, "HSE06": 3.36, "dielectric-dependent hybrid": 3.82}, {"member": "(111)", "r²SCAN+rVV10": 2.38, "PBEsol": 1.78, "LDA": 2.02, "HSE06": 3.31, "dielectric-dependent hybrid": 3.76}], "agreement": {"margin": 0.02, "all methods": {"on_each_member's_sign": {"agree": 3, "disagree": 0}, "on_each_pair's_order": {"agree": 1, "disagree": 0, "too_close_to_tell": 2}}, "PBEsol against r²SCAN+rVV10": {"on_each_member's_sign": {"agree": 3, "disagree": 0}, "on_each_pair's_order": {"agree": 1, "disagree": 0, "too_close_to_tell": 2}, "mean_difference": -0.607, "mean_absolute_difference_as_percent_of_the_mean_size": 25.2, "mean_absolute_difference_in_changes_between_members_as_percent_of_their_mean_size": 25.0}, "LDA against r²SCAN+rVV10": {"on_each_member's_sign": {"agree": 3, "disagree": 0}, "on_each_pair's_order": {"agree": 1, "disagree": 0, "too_close_to_tell": 2}, "mean_difference": -0.363, "mean_absolute_difference_as_percent_of_the_mean_size": 15.1, "mean_absolute_difference_in_changes_between_members_as_percent_of_their_mean_size": 25.0}, "HSE06 against r²SCAN+rVV10": {"on_each_member's_sign": {"agree": 3, "disagree": 0}, "on_each_pair's_order": {"agree": 2, "disagree": 0, "too_close_to_tell": 1}, "mean_difference": 0.937, "mean_absolute_difference_as_percent_of_the_mean_size": 39.0, "mean_absolute_difference_in_changes_between_members_as_percent_of_their_mean_size": 25.0}, "dielectric-dependent hybrid against r²SCAN+rVV10": {"on_each_member's_sign": {"agree": 3, "disagree": 0}, "on_each_pair's_order": {"agree": 2, "disagree": 0, "too_close_to_tell": 1}, "mean_difference": 1.39, "mean_absolute_difference_as_percent_of_the_mean_size": 57.8, "mean_absolute_difference_in_changes_between_members_as_percent_of_their_mean_size": 50.0}}}]}